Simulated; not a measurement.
{"film": "amorphous In–Ga–Zn oxide (In:Ga:Zn = 2:2:1)", "defect": "one added H", "method": "Plane-wave PAW DFT in VASP 6.6.1, with the potentials In_d, Ga_d_GW, Zn, O and H, at 450 eV, in a periodic amorphous cell of about 72 metal atoms, made self-consistent at the one k-point (¼, ¼, ¼). Each run begins with a rough one in PBEsol, which in a charged cell gives a BRMIX warning, as it starts from neutral atoms. Every run is a single point at a structure that r²SCAN relaxed in our DFT code, in a cell that a learned potential had quenched. A defect's structure is a minimum from a search about one site. It needn't be the lowest there, nor its charge the stable one. The cell has one defect for about 100 O, and a uniform background cancels any charge. Its O are matched to the perfect film's by the least movement, which also names any vacant site, and a distance from the defect is from the nearest of that site and its H. The O K edge is the absorption of X-rays by one O's 1s electron, in the dipole approximation, as the mean of three polarisations. The cell is made self-consistent, without spin, with a whole 1s electron or half of one taken from that O and from the cell, in the meta-GGA r²SCAN or LAK. With that density held, the empty levels are found at four special k-points. A line's energy is its level, plus the cost in total energy of the whole hole in the same functional, plus one constant for each method, which puts crystalline ZnO's highest peak at 537.6 eV, the median of seven published spectra, which span 1.1 eV. Lines are Gaussians, 1 eV wide at half height, and there are no vibrations or excitations of a second electron. Everything is for 528 to 548 eV. The edge is where the cross-section first reaches 0.25 Mb, the mean energy is weighted by it, and a peak is a maximum that stands out by 3% of the highest. An initial-state shift is the depth of r²SCAN's 1s level with no hole, less the mean in the perfect cell. For that, the levels of the half of the atoms that lie furthest from the defect are aligned with the perfect cell's. The O is the hydroxyl's, or at a vacancy the one within 4 Å whose level the vacancy changes most, up or down. It's compared with the O at the same site of the perfect film. A film's spectrum would be the mean over all its O. The initial-state shifts aren't corrected for the charged defect's periodic images or background. In, Ga and Zn count as bonded to O within 2.65, 2.35 and 2.5 Å, and to H within 2.45, 2.2 and 2.25, and H to O within 1.3.", "film's_making": "The film is modelled by 8 cubic, periodic and stoichiometric cells of 168 atoms, with no surface and no hydrogen of their own. A learned potential cooled each from a melt, at 10 K/ps from 1,900 to 700 K, at no pressure. r²SCAN relaxed the cells to zero pressure, though a cube keeps a shear stress of about 1 GPa, and aged them: it put a vacancy (neutral, and +2) or a proton at each O, or a hydride beside each metal atom, relaxed, undid that and relaxed again, and kept any form that was over 0.04 eV lower with no O–O or metal–metal bond. A wider search can still find lower ones. A sputtered or ALD film isn't made so, and its structure may differ.", "known_errors": "At three sites in r²SCAN with a whole hole, a 3×3×3 mesh in place of the four k-points changed the cross-section by 1% on average, and moved the edge and peaks by at most 0.1 eV, though a faint peak can come or go. No larger cell was tried, and no second code has repeated a spectrum.", "lab_check": "Six measured peaks of crystalline β-Ga₂O₃, In₂O₃ and Mg(OH)₂ were compared with our nearest ones. On the scale that we had fixed beforehand, from the highest peaks of ZnO and MgO, r²SCAN's with a whole hole were 1.0 eV off on average, or 30% of the peaks' spacing, which misses our bar of 15%. That matched different peaks of MgO, so after seeing the spectra we set the scale here on ZnO alone. On it the miss is 0.5 eV (15%) with a whole hole in either functional, which is no fresh test. Half a hole does as well on the oxides, but gives no separate first peak in the hydroxide. The heights weren't checked, and we found no measured spectrum of a film like these or of a defect.", "series": "O K edges: added H atoms in amorphous In–Ga–Zn oxide (In:Ga:Zn = 2:2:1)", "cell": {"name": "cell 4, site 142", "atoms_with_no_defect": "In28 Ga28 Zn14 O98", "side_Å": 13.07, "film's_density_g/cm³": 5.88}, "charge": "+1", "hydrogen_is": "a hydroxyl", "atoms_within_4_Å_of_the_defect_or_described_below,_by_their_numbers_in_this_cell,_xyz_in_Å": "H 168: 0.00 0.00 0.00; O 146: 0.11 -0.58 0.77; O 82: 0.93 1.82 -0.18; Ga 35: -0.62 -2.29 0.57; In 2: 2.26 0.20 1.01; Zn 67: -1.89 -0.16 2.02; O 142: -1.36 1.78 1.73; Ga 36: -0.45 2.78 0.53; O 97: 2.60 -1.15 -0.54; O 81: -2.34 -1.79 1.06; O 86: 1.46 -0.03 -2.94; O 94: -0.56 -3.09 -1.08; In 3: 1.40 2.11 -2.20; O 138: 1.71 1.51 2.57; O 95: -0.07 -3.07 2.16; O 147: -0.90 0.02 3.70; O 78: -0.42 2.14 -3.16; O 85: -2.74 -1.57 -2.41; O 144: 2.84 -1.70 2.20; Ga 28: -1.25 -2.56 -2.78", "O": "atom 146", "is": "a hydroxyl's O", "neighbours_(and_how_many_O_each_metal_has)": "Ga at 1.86 Å (4 O), In at 2.31 Å (6 O), Zn at 2.39 Å (5 O); H at 0.973 Å", "from_the_defect_Å": 0.97, "in_the_perfect_film": "Ga at 1.80 Å (4 O), Zn at 2.06 Å (5 O), In at 2.09 Å (6 O)", "moved_from_there_Å": 0.22, "initial-state_shift_in_r²SCAN_eV": 1.07, "of_which_the_change_from_the_perfect_film_eV": 1.86, "absorption_in_the_perfect_film": {"cross-section_in_Mb_at_every_0.5_eV_from_528_eV": {"r²SCAN, whole hole": "0.00 0.00 0.00 0.00 0.01 0.05 0.11 0.21 0.36 0.52 0.70 0.90 1.01 0.84 0.61 0.56 0.54 0.48 0.49 0.55 0.69 0.86 0.97 0.99 0.88 0.75 0.65 0.54 0.46 0.42 0.36 0.31 0.35 0.41 0.39 0.35 0.33 0.32 0.33 0.33 0.32", "r²SCAN, half a hole": "0.00 0.00 0.00 0.01 0.03 0.07 0.12 0.21 0.32 0.45 0.60 0.82 1.02 0.94 0.79 0.70 0.58 0.53 0.52 0.54 0.65 0.82 1.04 1.21 1.18 1.07 0.89 0.74 0.65 0.54 0.43 0.43 0.50 0.51 0.46 0.42 0.40 0.40 0.38 0.36 0.37", "LAK, whole hole": "0.00 0.00 0.00 0.00 0.02 0.06 0.12 0.24 0.38 0.54 0.75 0.95 0.97 0.77 0.58 0.51 0.48 0.44 0.46 0.54 0.67 0.84 0.95 0.97 0.84 0.72 0.62 0.52 0.46 0.42 0.35 0.31 0.35 0.40 0.38 0.34 0.32 0.32 0.33 0.32 0.31"}, "peaks_in_eV_(and_Mb)": {"r²SCAN, whole hole": "533.9 (1.01), 539.3 (1.00), 544.6 (0.41)", "r²SCAN, half a hole": "534.1 (1.03), 539.6 (1.21), 544.3 (0.52)", "LAK, whole hole": "533.8 (0.99), 539.3 (0.98), 544.5 (0.40)"}, "edge_eV": {"r²SCAN, whole hole": 531.63, "r²SCAN, half a hole": 531.72, "LAK, whole hole": 531.55}, "mean_energy_eV": {"r²SCAN, whole hole": 538.69, "r²SCAN, half a hole": 539.06, "LAK, whole hole": 538.64}}, "absorption_with_the_defect": {"cross-section_in_Mb_at_every_0.5_eV_from_528_eV": {"r²SCAN, whole hole": "0.00 0.00 0.00 0.00 0.00 0.00 0.00 0.00 0.00 0.02 0.08 0.18 0.36 0.59 0.95 1.32 1.43 1.30 1.02 0.81 0.83 0.87 0.79 0.64 0.66 0.78 0.87 0.86 0.74 0.60 0.52 0.43 0.36 0.33 0.35 0.36 0.34 0.37 0.42 0.41 0.40", "r²SCAN, half a hole": "0.00 0.00 0.00 0.00 0.00 0.00 0.00 0.00 0.01 0.03 0.06 0.13 0.22 0.35 0.53 0.79 1.08 1.16 1.03 0.92 0.88 0.90 0.93 0.89 0.86 0.97 1.20 1.23 1.01 0.83 0.71 0.60 0.51 0.48 0.45 0.40 0.42 0.49 0.51 0.50 0.48", "LAK, whole hole": "0.00 0.00 0.00 0.00 0.00 0.00 0.00 0.00 0.01 0.04 0.12 0.24 0.41 0.66 1.03 1.30 1.30 1.15 0.95 0.78 0.77 0.83 0.76 0.60 0.61 0.73 0.84 0.89 0.77 0.61 0.52 0.43 0.35 0.33 0.35 0.36 0.33 0.35 0.40 0.41 0.40"}, "peaks_in_eV_(and_Mb)": {"r²SCAN, whole hole": "535.9 (1.43), 538.5 (0.87), 541.2 (0.88)", "r²SCAN, half a hole": "536.4 (1.17), 539.0 (0.93), 541.3 (1.26)", "LAK, whole hole": "535.7 (1.32), 538.5 (0.83), 541.4 (0.89)"}, "edge_eV": {"r²SCAN, whole hole": 533.72, "r²SCAN, half a hole": 534.12, "LAK, whole hole": 533.54}, "mean_energy_eV": {"r²SCAN, whole hole": 539.5, "r²SCAN, half a hole": 540.3, "LAK, whole hole": 539.46}}, "change_from_the_perfect_film_eV": {"edge": {"r²SCAN, whole hole": 2.09, "r²SCAN, half a hole": 2.41, "LAK, whole hole": 1.99}, "mean energy": {"r²SCAN, whole hole": 0.81, "r²SCAN, half a hole": 1.24, "LAK, whole hole": 0.82}}, "run_times": ["r²SCAN ground state, with core levels and field gradients, in VASP, 2 runs (168 to 169 atoms): 522 to 670 s each on 16 vCPUs (AMD EPYC, Intel Xeon).", "r²SCAN single point with a core hole, and its absorption at that density, in VASP, 2 runs (168 to 169 atoms): 2,318 to 2,432 s each on 16 vCPUs (AMD EPYC).", "r²SCAN single point with half a core hole, and its absorption at that density, in VASP, 2 runs (168 to 169 atoms): 1,970 to 2,522 s each on 16 vCPUs (AMD EPYC, Intel Xeon).", "LAK single point with a core hole, and its absorption at that density, in VASP, 2 runs (168 to 169 atoms): 2,356 to 2,475 s each on 16 vCPUs (AMD EPYC).", "LAK ground state, with core levels and field gradients, in VASP, 2 runs (168 to 169 atoms): 785 to 1,180 s each on 16 vCPUs (AMD EPYC)."]}